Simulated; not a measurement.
{"formula": "Cu2SiO3", "space_group": "Cmc2_1", "property": "orbital make-up of the electronic states", "method": {"name": "r²SCAN, with Löwdin's projections of the states", "program": "our DFT code", "known_error": "In our tests on 61 crystals, our DFT code and VASP agreed within 0.05 eV on a centre and 1 point on a share nine times in ten, but another choice of orbitals often changes a share by 10 to 60% of itself, and typically moves a centre by 0.1 eV, or by 0.3 for an early metal's d and 0.7 for a metal's p."}, "notes": ["Our DFT code projects the states on free atoms' orbitals, made orthogonal by Löwdin's method, and our own script averages over energy, so counts and shares are approximate.", "A shell's centre is the mean energy of the middle 80% of its filled states, over all its element's atoms, and its marks are the means around their 10% and 90% points. Its count includes its share of the bonds, so a formally empty shell has one too.", "What a shell has below the lowest energy that is counted, as in the 2s bands of N, O and F, is left out, so its count can be short.", "Energies are from the valence-band top, and states are counted down to −12 eV. A shell may have gaps between its marks, so its centre is a mean and needn't be a level. Weight in a distant band can pull a mark far out, and the centre too.", "The shares of the highest filled and the lowest empty state are means over any states that are degenerate with them. Those within 0.3 eV can differ, since a flatter band nearby can outweigh that state.", "The remaining notes are on the crystal's structure and ground state.", "r²SCAN binds monovalent Cu in oxides too weakly against divalent Cu and the metal, by about 0.1 eV for each Cu atom in our test against measurement. So it makes Cu₂O unstable against CuO and Cu, though the real one is stable.", "r²SCAN puts Cu's and Ag's filled d levels too high, so such a compound's gap is typically 0.8 to 1.5 eV too narrow, and can close."], "caution": "Some of these results are doubtful; see the notes after them.", "structure": {"cell": {"a": 10.842, "b": 5.227, "c": 5.051}, "sites": [["Cu", "8b", 0.2375, 0.0981, 0], ["Si", "4a", 0, 0.33, 0.5555], ["O", "4a", 0, 0.4152, 0.8668], ["O", "8b", 0.126, 0.1753, 0.4935]], "relaxed_in": "r²SCAN", "starting_structure": "a calculated one from the Open Quantum Materials Database"}, "values": {"filled_shells": {"Cu 3d": {"electrons_per_atom": 9.7, "centre_eV": -1.68, "lower_mark_eV": -3.6, "upper_mark_eV": -0.8}, "Si 3p": {"electrons_per_atom": 0.9, "centre_eV": -7.08, "lower_mark_eV": -9.0, "upper_mark_eV": -3.4}, "O 2p": {"electrons_per_atom": 5.2, "centre_eV": -5.58, "lower_mark_eV": -8.6, "upper_mark_eV": -2.5}}, "shares_within_0.3_eV_of_the_valence_band_top_percent": {"Cu 3d": 76, "O 2p": 16, "Si 3p": 1, "the rest": 7}, "shares_within_0.3_eV_of_the_conduction_band_bottom_percent": {"Cu 3d": 32, "O 2p": 8, "Si 3p": 1, "the rest": 59}, "shares_of_the_highest_filled_state_percent": {"Cu 3d": 76, "O 2p": 14, "the rest": 10}, "shares_of_the_lowest_empty_state_percent": {"Cu 3d": 35, "O 2p": 5, "the rest": 60}}, "ground_state": {"method": "r²SCAN", "program": "our DFT code", "energy_above_hull_meV_per_atom": 149, "magnetic_order": "none"}, "notes_on_the_results": {"notes": ["The rest of the states lies in shells that aren't named, such as most elements' outer s, or in no orbital, as between the atoms. At the conduction-band bottom it is so large that the named shells are a poor description. Most metals' empty p shells aren't projected on, so their neighbours' counts and shares take in part of that weight.", "The remaining notes are on the crystal's structure and ground state.", "The crystal's relaxation moved far from the starting structure."]}, "run_times": {"this_property": ["Our DFT code, r²SCAN single point with density of states (12 atoms, 180 k-points, 1,584-point k-mesh for the density of states): 36 s on 16 vCPUs (AMD EPYC)."]}}